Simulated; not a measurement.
{"formula": "BaCuCr2O8", "space_group": "P-1", "property": "Bader charges", "method": {"name": "r²SCAN+U (U = 3 eV on Cu and 1 eV on Cr), with Bader's analysis of the density", "program": "our DFT code", "known_error": "In our tests on over 100 crystals, our DFT code's and VASP's mean charges of an element differed by 0.01 e in the median, and by about 0.3 e at most, in perchlorates, where our DFT code's match a calculation with all the electrons."}, "notes": ["Sites are numbered by element in the order of the structure's list, and are given only where an element's atoms differ by 0.05 e or more.", "A Bader charge is not an oxidation state: in a salt it's usually smaller, and in an alloy it also counts how the atoms share the space.", "Our own script averages the atoms' charges, and gives any maximum of the density on a bond between two like atoms of a non-metal or metalloid to those atoms.", "The remaining notes are on the crystal's structure and ground state.", "In our tests on ten oxides and oxychlorides of divalent Cu, the gap in r²SCAN with a U missed measured ones by 0.4 eV on average, and was from 1.0 too narrow to 0.4 too wide.", "r²SCAN+U can choose the wrong magnetic order, or give one to a crystal that really has none.", "With a U, an order of the d orbitals can distort a crystal far more than it really does."], "caution": "The crystal's structure or ground state is in some doubt; see the notes after the results.", "structure": {"cell": {"a": 4.96, "b": 4.991, "c": 7.788, "alpha": 88.65, "beta": 71.93, "gamma": 62.09}, "sites": [["Ba", "1a", 0, 0, 0], ["Cu", "1g", 0, 0.5, 0.5], ["Cr", "2i", 0.4969, 0.2611, 0.7303], ["O", "2i", 0.1468, 0.7479, 0.3373], ["O", "2i", 0.2225, 0.5376, 0.6596], ["O", "2i", 0.3578, 0.3293, 0.9544], ["O", "2i", 0.4665, 0.0686, 0.3226]], "relaxed_in": "r²SCAN+U (U = 3 eV on Cu and 1 eV on Cr)", "starting_structure": "a calculated one from the Alexandria database"}, "values": {"mean_charges_e": {"Ba": 1.69, "Cu": 1.37, "Cr": 2.17, "O": -0.92}, "charges_of_unlike_sites_e": {"O1": -0.94, "O2": -0.93, "O3": -0.95, "O4": -0.87}, "mean_basin_volumes_Å3": {"Ba": 23.7, "Cu": 8.9, "Cr": 7.0, "O": 14.2}}, "ground_state": {"method": "r²SCAN+U", "program": "our DFT code", "energy_above_hull_meV_per_atom": 35, "magnetic_order": "ferromagnetic", "kind_of_order_is_decided_in_this_method": false}, "notes_on_the_results": {"notes": ["The remaining notes are on the crystal's structure and ground state.", "The crystal's relaxation began in space group R-3 with 12 atoms in the primitive cell, and didn't keep that symmetry.", "The magnetic order is undecided, since the lowest states are too close to rank with confidence."]}, "run_times": {"this_property": ["Our DFT code, r²SCAN+U single point with Bader charges (12 atoms, 256 k-points, spin-polarised): 43 s on 16 vCPUs (AMD EPYC)."]}}